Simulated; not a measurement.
{"formula": "PbNiIO6", "space_group": "P312", "property": "relaxed structure and formation energy", "method": {"name": "r²SCAN", "program": "dft", "known_error": "On oxides and halides in our tests, it missed measured formation enthalpies by 0.07 eV per atom and volumes by 1% on average. Its competing phases and elements may have used any of our builds. Put on one zero, their energies agreed within 0.13 meV per atom in nine of ten, but about one magnetic run in fifty ended in another state."}, "notes": ["A learned potential took the relaxation's first steps, and DFT finished it. No distortion of lower symmetry was looked for, except any that an order of spins or orbitals brings, so the crystal may be unstable against one.", "The values with spin–orbit coupling rest on a further run, with no atom moved and the spins started along c. All the others leave it out. In our tests on four compounds of Pb, formation energies lay 0.12 eV per atom below measured enthalpies on average without the coupling, and 0.03 below with it.", "The hull is built from a list of measured and predicted phases of these elements, in the same method. Most of those were relaxed by a learned potential and then loosely by DFT, which in a few left the potential's cell as it was.", "In our tests the cohesive energies of 22 transition metals missed by 0.4 eV per atom on average, and a compound carries its elements' errors in proportion.", "Without spin–orbit coupling, which lowers free atoms of Tl, Pb, Bi and Po, the cohesive energy is too high.", "Our list of phases has no other structure of this formula, so none was compared.", "r²SCAN can choose the wrong magnetic order, or give one to a crystal that really has none."], "caution": "Some of these results are doubtful; see the notes after them.", "structure": {"cell": {"a": 5.096, "c": 5.434}, "sites": [["Pb", "1a", 0, 0, 0], ["Ni", "1d", "1/3", "2/3", 0.5], ["I", "1f", "2/3", "1/3", 0.5], ["O", "6l", 0.3814, 0.0087, 0.6968]], "relaxed_in": "r²SCAN", "before_relaxation": {"source": "a calculated one from the Alexandria database", "space_group": "P312", "cell": {"a": 5.262, "c": 5.031}, "sites": [["Pb", "1a", 0, 0, 0], ["Ni", "1d", "1/3", "2/3", 0.5], ["I", "1f", "2/3", "1/3", 0.5], ["O", "6l", 0.3793, 0.0188, 0.7138]]}}, "values": {"formation_energy_eV_per_atom": -0.787, "energy_above_hull_meV_per_atom": 0, "cohesive_energy_eV_per_atom": 3.65, "band_gap_eV": 0.5, "gap_is_direct": false, "least_direct_gap_eV": 0.57, "density_g_per_cm3": 6.64, "volume_Å3_per_atom": 13.58, "magnetic_order": "ferromagnetic", "kind_of_order_is_decided_in_this_method": true, "net_moment_μB_per_formula_unit": 1.0, "formation_energy_with_spin_orbit_eV_per_atom": -0.737, "band_gap_with_spin_orbit_eV": 0.48, "dimensions_of_bonding": 3, "is_polar": false, "nearest_neighbours_Å": {"I–O": 1.89, "Ni–O": 1.95, "Pb–O": 2.53}, "neighbours": {"Pb": "6 O at 2.53 Å [PbO₆ octahedron, angles 82 to 99°]", "Ni": "6 O at 1.95 Å [NiO₆ octahedron, angles 79 to 97°]", "I": "6 O at 1.89 Å [IO₆ octahedron, angles 82 to 97°]", "O": "1 I at 1.89 Å, 1 Ni at 1.95 Å (I–O–Ni 100°) and 1 Pb at 2.53 Å"}, "lowest_mixture_of_other_formulas": null, "energy_above_that_mixture_meV_per_atom": null}, "notes_on_the_results": {"notes": ["Through its 6 O, Pb shares corners with 6 Ni and 6 I. Through its 6 O, Ni shares edges with 3 I, and corners with 6 Pb. Through its 6 O, I shares edges with 3 Ni, and corners with 6 Pb.", "The formation energy is relative to fcc Pb, ferromagnetic fcc Ni, solid I₂ and O₂ molecules.", "The relaxed crystal is itself among the listed phases, one from Alexandria.", "A distortion to a lower symmetry strains the crystal by up to 2.2% and shifts atoms by up to 0.08 Å, which is averaged out in the structure that is given. Before that averaging, Ni has 6 O (2 at 1.87, 2 at 1.92 and 2 at 2.07 Å).", "The band gap is indirect, from a point near k = (0.23, −0.11, 0.44) to a point near k = (0.33, 0, 0). Both edges of the gap belong to the majority spin. The least direct gap within one spin lies at M. Here k is in the reciprocal axes of the conventional cell.", "Spin–orbit coupling changes the gap by at most a third, and on average narrows the direct gaps by under a third of the least one, so the bands are taken not to be inverted by it.", "Without a U, the gap in r²SCAN of a compound with moments on an open d shell can be several times too narrow."]}, "run_times": {"relaxation_and_ground_state": ["The learned potential PET-OMat, first guess at the structure, which DFT may not use (9 atoms): 11 s on 4 vCPUs (AMD EPYC).", "r²SCAN single point, 3 runs (9 atoms, spin-polarised): from 12 s (96 k-points) to 24 s (900 k-points) on 4 vCPUs, summing to 49 s.", "r²SCAN relaxation, 3 runs (9 atoms, spin-polarised): from 21 s (448 k-points, 2 steps) to 2.3 min (392 k-points, 8 steps) on 4 vCPUs, summing to 3.2 min.", "r²SCAN single point, 16 runs (9 atoms, light settings): from 14 s (294 k-points) to 38 s (6×6×6 k-mesh, spin-polarised) on 4 vCPUs (Intel Xeon), summing to 7.0 min.", "r²SCAN single point, 14 runs (spin-polarised): from 5 s (18 atoms, 147 k-points, light settings) to 30 s (18 atoms, 192 k-points) on 16 vCPUs, summing to 3.5 min.", "r²SCAN relaxation (9 atoms, 300 k-points, spin-polarised, 11 steps): 57 s on 16 vCPUs (Intel Xeon).", "r²SCAN single point with band energies, 3 runs (9 atoms, 300 k-points, spin-polarised): from 13 s (bands at 48 k-points) to 22 s (bands at 38 k-points) on 16 vCPUs, summing to 51 s.", "r²SCAN single point with band energies (9 atoms, 90 k-points, bands at 18 k-points, spin-polarised): 45 s on 4 vCPUs (Intel Xeon).", "r²SCAN+SOC single point with band energies, 2 runs (9 atoms, 90 k-points): 39 s (with a search for the band edges over many further k-points) and 40 s (bands at 18 k-points) on 16 vCPUs (Intel Xeon).", "Together these used 2.6 vCPU-hours."]}}